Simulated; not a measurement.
{"formula": "KLiSO4", "space_group": "Pna2_1", "property": "band gap", "method": {"name": "HSE06, without phonons or spin–orbit coupling, but for the values that name the coupling", "program": "dft"}, "caution": "The crystal's structure or ground state is in some doubt; see the notes after the results.", "values": {"band_gap_eV": 7.35, "gap_type": "direct", "valence_top_at": "Γ", "conduction_bottom_at": "Γ", "least_direct_gap_eV": 7.35, "band_gap_with_spin_orbit_eV": 7.35}, "structure": {"cell": {"a": 8.421, "b": 8.914, "c": 5.204}, "sites": [["K", "4a", 0.0029, 0.2415, 0], ["Li", "4a", 0.1928, 0.5853, -0.0052], ["S", "4a", 0.2076, 0.4206, 0.4951], ["O", "4a", 0.0327, 0.4176, 0.5082], ["O", "4a", 0.2361, 0.7818, 0.8683], ["O", "4a", 0.2603, 0.5524, 0.3432], ["O", "4a", 0.2729, 0.4315, 0.7592]], "relaxed_in": "r²SCAN", "starting_structure": "a calculated one from the Materials Project"}, "ground_state": {"method": "r²SCAN", "program": "dft", "energy_above_hull_meV_per_atom": 0, "band_gap_eV": 6.22, "magnetic_order": "none"}, "notes_on_the_results": {"notes": ["Spin–orbit coupling doesn't change the gap in r²SCAN on this structure, and so is taken not to change HSE06's.", "The remaining notes are on the crystal's structure and ground state.", "The crystal's relaxation moved far from the starting structure."], "on_the_method": {"known_error": "In our tests on 19 crystals other than halides to which it gave over 6 eV, HSE06 missed the measured gap, mostly an edge of absorption, by 0.65 eV on average, and was usually too narrow."}}, "run_times": {"this_property": ["HSE06 single point (28 atoms, 16 k-points): 11 s on 16 vCPUs (Intel Xeon 6975P-C).", "r²SCAN+SOC single point with band energies (28 atoms, 24 k-points, with a search for the band edges over many further k-points): 1.9 min on 16 vCPUs (AMD EPYC).", "Together these used 33 vCPU-minutes.", "Of these, the runs added for a study of the band edges with spin–orbit coupling (methods run: r²SCAN+SOC) used 30 vCPU-minutes.", "A calculation may also rest on runs that weren't added for it."]}}